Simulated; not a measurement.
{"formula": "Mg3Ag4Zn2", "space_group": "C2/m", "property": "electric field gradients and quadrupole couplings", "method": {"name": "r²SCAN", "program": "dft", "known_error": "In our tests on 74 crystals, 83 quadrupole couplings of various elements lay typically 10% from the measured ones, and within 25% four times in five, though small ones can be far off."}, "notes": ["The gradients are for atoms at rest. Vzz is the tensor's principal value of largest size. A coupling is the size of eQVzz/h, for the isotope's tabulated quadrupole moment Q (Stone, IAEA, INDC(NDS)-0833, 2021). A site's number counts its element's sites in the structure's order."], "caution": "Some of these results are doubtful; see the notes after them.", "structure": {"cell": {"a": 7.924, "b": 4.565, "c": 8.447, "beta": 89.74}, "sites": [["Mg", "2a", 0, 0, 0], ["Mg", "4i", 0.3333, 0, 0.5719], ["Ag", "4i", 0.0003, 0, 0.3306], ["Ag", "4i", 0.3335, 0, 0.8951], ["Zn", "4i", 0.3334, 0, 0.2218]], "relaxed_in": "r²SCAN", "starting_structure": "a calculated one from the Alexandria database"}, "values": {"sites": {"Mg1": {"Vzz_1e21_V_per_m2": 0.13, "asymmetry": 0.14, "isotope": "25Mg", "quadrupole_coupling_size_MHz": 0.631, "highest_NQR_line_MHz": 0.189}, "Mg2": {"Vzz_1e21_V_per_m2": -0.05, "asymmetry": 0.42, "isotope": "25Mg", "quadrupole_coupling_size_MHz": 0.261, "highest_NQR_line_MHz": 0.076}, "Ag1": {"Vzz_1e21_V_per_m2": -0.71, "asymmetry": 0.01}, "Ag2": {"Vzz_1e21_V_per_m2": null}, "Zn": {"Vzz_1e21_V_per_m2": 0.39, "asymmetry": 0.16, "Vzz_axis": "along its bonds to Ag and Mg", "isotope": "67Zn", "quadrupole_coupling_size_MHz": 1.15, "highest_NQR_line_MHz": 0.343}}}, "ground_state": {"method": "r²SCAN", "program": "dft", "energy_above_hull_meV_per_atom": 44, "magnetic_order": "none"}, "notes_on_the_results": {"notes": ["In 10²¹ V/m², Vzz comes out as +0.13 (asymmetry 0.50) at Ag2. That isn't given as a value, since it changes much with the k-points.", "At Zn, a coarser mesh of k-points changes the gradient by 22%.", "At Mg1, Mg2 and Ag1, a coarser mesh of k-points may change the gradient by up to a quarter, or by 0.04 × 10²¹ V/m² where it is small.", "The remaining notes are on the crystal's structure and ground state.", "The crystal's structure is within 0.1 Å of space group P-3m1."]}, "run_times": {"this_property": ["r²SCAN single point with electric field gradients, 2 runs (9 atoms): 17 s (1,200 k-points) and 33 s (2,592 k-points) on 16 vCPUs (AMD EPYC)."]}}